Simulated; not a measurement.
{"formula": "BaPtBr4", "space_group": "I-4m2", "property": "orbital make-up of the electronic states", "method": {"name": "r²SCAN+rVV10, with Löwdin's projections of the states", "program": "our DFT code", "known_error": "In our tests on 61 crystals, our DFT code and VASP agreed within 0.05 eV on a centre and 1 point on a share nine times in ten, but another choice of orbitals often changes a share by 10 to 60% of itself, and typically moves a centre by 0.1 eV, or by 0.3 for an early metal's d and 0.7 for a metal's p."}, "notes": ["Our DFT code projects the states on free atoms' orbitals, made orthogonal by Löwdin's method, and our own script averages over energy, so counts and shares are approximate.", "A shell's centre is the mean energy of the middle 80% of its filled states, over all its element's atoms, and its marks are the means around their 10% and 90% points. Its count includes its share of the bonds, so a formally empty shell has one too.", "Energies are from the valence-band top, and states are counted down to −12 eV, or −17 for Ba 5p and Br 4p. A shell may have gaps between its marks, so its centre is a mean and needn't be a level. Weight in a distant band can pull a mark far out, and the centre too.", "The shares of the highest filled and the lowest empty state are means over any states that are degenerate with them. Those within 0.3 eV can differ, since a flatter band nearby can outweigh that state.", "The rest of the states lies in shells that aren't named, such as most elements' outer s, or in no orbital, as between the atoms. Most metals' empty p shells aren't projected on, so their neighbours' counts and shares take in part of that weight.", "The empty d shell of Ba is projected on for the shares, and not for the counts.", "The d shell of Ba is wide enough to take in part of the neighbours' states, so its weight in the filled states can be too high.", "These states are calculated without spin–orbit coupling, which would split Ba 5p, Br 4p and Pt 5d.", "The remaining notes are on the crystal's structure and ground state.", "In our tests on compounds of Rh, Ir, Pd, Pt or Au with oxygen or a halogen, the gap in r²SCAN+rVV10 was typically 30 to 50% narrower than HSE06's, which may itself be too wide.", "With spin–orbit coupling a gap in r²SCAN+rVV10 is usually too narrow, so it needn't be nearer the real one than the gap without."], "structure": {"cell": {"a": 7.313, "c": 8.057}, "sites": [["Ba", "2a", 0, 0, 0], ["Pt", "2c", 0, 0.5, 0.25], ["Br", "8h", 0.2367, 0.7367, 0.25]], "relaxed_in": "r²SCAN+rVV10", "starting_structure": "a calculated one from the Alexandria database"}, "values": {"filled_shells": {"Ba 5p": {"electrons_per_atom": 6.0, "centre_eV": -12.11, "lower_mark_eV": -12.5, "upper_mark_eV": -12.0}, "Pt 5d": {"electrons_per_atom": 8.8, "centre_eV": -1.63, "lower_mark_eV": -4.4, "upper_mark_eV": -0.2}, "Br 4p": {"electrons_per_atom": 5.5, "centre_eV": -2.41, "lower_mark_eV": -4.4, "upper_mark_eV": -0.6}}, "shares_within_0.3_eV_of_the_valence_band_top_percent": {"Pt 5d": 54, "Br 4p": 44, "Ba 5d": 1, "the rest": 1}, "shares_within_0.3_eV_of_the_conduction_band_bottom_percent": {"Pt 5d": 45, "Br 4p": 44, "Ba 5d": 2, "the rest": 9}, "shares_of_the_highest_filled_state_percent": {"Br 4p": 52, "Pt 5d": 47, "the rest": 1}, "shares_of_the_lowest_empty_state_percent": {"Pt 5d": 45, "Br 4p": 42, "Ba 5d": 2, "the rest": 10}}, "ground_state": {"method": "r²SCAN+rVV10", "program": "our DFT code", "energy_above_hull_meV_per_atom": 101, "magnetic_order": "none"}, "notes_on_the_results": {"notes": ["The highest energy at which Ba 5p holds most of the states is −11.90 eV, and the next band begins 6.60 eV above that."]}, "run_times": {"this_property": ["Our DFT code, r²SCAN+rVV10 single point with density of states, 2 runs (6 atoms, 5×5×5 k-mesh, 11×11×11 k-mesh for the density of states): 17 to 30 s each on 16 vCPUs (Intel Xeon).", "Of these, the runs added for the analysis of the shells (methods run: r²SCAN+rVV10) used 4.5 vCPU-minutes.", "Of these, the runs added for the analysis of the band edges (methods run: r²SCAN+rVV10) used 8.0 vCPU-minutes.", "A calculation may also rest on runs that weren't added for it."]}}